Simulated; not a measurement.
{"material": "amorphous Tb₁O₀.₉₁N₀.₃₉ on GaAs", "family": "amorphous insulators on silicon, germanium and other cubic channels", "design": {"channel": "GaAs", "host": "Tb", "guest": null, "share": 0.5, "nitrogen": 0.3}, "what": "one periodic stack of partly crystallised Tb₁O₀.₉₁N₀.₃₉ and GaAs(001), with two interfaces", "formula": "Ga48Tb54As40N24O57", "method": "A stack is periodic, with two abrupt interfaces on GaAs(001), and has no native oxide, interlayer, hydrogen or fixed charge. Both of the channel's faces end in Ga. The insulator has just enough extra anions to take the electrons of the faces' cut bonds. The insulator was melted and quenched between the faces by the learned potential PET-MAD, with every mass set to 25 u, under restraints that keep the channel whole, its back bonds free of anions, the anions apart and the film unpolarised. Then r²SCAN relaxed it for up to about eight steps at one k-point, with the channel's inner planes held, and lined up the two sides by the potentials at their atoms. The insulator's edges are medians over 6 cells of the glass alone, which PET-MAD quenched and r²SCAN relaxed. They are from PBE0 with 1/ε∞ of exact exchange, in one snapshot of PET-MAD's zero-point and 300 K vibrations. The channel's edges are HSE06's at r²SCAN's lattice, with the valence edge raised as spin–orbit coupling raises r²SCAN's. The code is our DFT code, but for the channel's lattice and spin–orbit shift and the glass's ε∞, which are VASP's.", "check_against_measurements": {"summary": "This method failed its check, against internal photoemission from one group on 12 channels and photoemission from seven groups on silicon. Between channels, a change in the insulator's conduction edge over the channel's valence edge was 0.68 eV off (root mean square), where 0.5 was allowed and predicting no change gives 0.70. A change of insulator was 0.69 eV off for electrons, against 0.64, and 0.87 for holes, against 0.92. Without silica, both were about twice as far off as predicting no change. Against internal photoemission, the conduction edges of insulators other than silica lay 0.5 eV too low on silicon, on average, and 0.5 eV too high on germanium. Barriers for holes were 0.7 eV too high on average, and Al₂O₃'s and HfO₂'s on silicon 0.9 to 2.3 eV too high. Nine of the alloy channels weren't compared, SiGe among them. The channel's gap, which the barrier for electrons subtracts, is unchecked, as are the density, the permittivity and the bonds.", "properties": {}}, "known_limit": "Where our DFT code holds a lanthanide's 4f shell in the core, it uses pslibrary's PAW files with an added f projector. That projector was set by agreement with VASP, so a repeat in VASP isn't wholly independent.", "caveats": ["The potential feels no long-range field, and it sets where the ions near the interface end up, and so the interface's dipole. Melting eight pairs again in r²SCAN moved their mean barriers by up to 0.7 eV, and the standard errors leave that out.", "A stack has a gap if r²SCAN gives it over 0.3 eV at its one k-point. The others are averaged in, and the mean is unsound if they are the majority.", "The learned potential treated Tb as Y. DFT has Tb with its 4f shell in the core, so the edges leave out any 4f levels.", "By our own rule, a cell is partly crystallised if its cations' strongest Bragg peak is over half a perfect crystal's. Glassy ones have 0.15 to 0.4 of it, and some lie between.", "The hybrid's gaps of these glasses can miss those of real films by about 2 eV either way. Silica's is 9.9 eV against a measured 8.9 (Afanas'ev and Stesmans, 2000)."], "this_stack": {"electron_barrier_ev": 0.893, "hole_barrier_ev": 1.07, "r2scan_gap_at_one_k_point_ev": 1.621}, "mean_of_all_stacks": {"electron_barrier_ev": 1.064, "hole_barrier_ev": 0.901, "percent_with_a_gap": 80.0}, "partly_crystallised": true, "strongest_bragg_peak_of_the_cations": 0.584, "mean_atom_of_the_channel_faces": {"bonds_to_insulator_anions": 1.812, "bonds_to_insulator_cations": 0.0, "bonds_along_the_face": 0.0, "share_with_under_four_bonds": 0.312}, "largest_force_left_ev_angstrom": 0.05, "quench_ps": 14.1, "structure_from_learned_potential": {"lattice_angstrom": [[11.336, 0.0, 0.0], [0.0, 11.336, 0.0], [0.0, 0.0, 32.618]], "sites_fractional": [["Ga", 0.019, 0.0263, 0.4418], ["Ga", 0.1959, 0.2657, 0.4531], ["Ga", 0.035, 0.5507, 0.4265], ["Ga", 0.2222, 0.7569, 0.4438], ["Ga", 0.5511, 0.0375, 0.4369], ["Ga", 0.7431, 0.2502, 0.427], ["Ga", 0.517, 0.5123, 0.4271], ["Ga", 0.7179, 0.7404, 0.4398], ["As", 0.1244, 0.3793, 0.3926], ["As", 0.3719, 0.1384, 0.4016], ["As", 0.1227, 0.8854, 0.3948], ["As", 0.3623, 0.6323, 0.3931], ["As", 0.6252, 0.3774, 0.3843], ["As", 0.8893, 0.1324, 0.3915], ["As", 0.6269, 0.8807, 0.3921], ["As", 0.8666, 0.6359, 0.3935], ["Ga", 0.0031, 0.254, 0.3462], ["Ga", 0.2576, 0.0062, 0.3515], ["Ga", 0.0013, 0.757, 0.3489], ["Ga", 0.255, 0.5031, 0.3474], ["Ga", 0.4939, 0.2459, 0.3484], ["Ga", 0.757, 0.0039, 0.3485], ["Ga", 0.4965, 0.7517, 0.3492], ["Ga", 0.7541, 0.5037, 0.3461], ["As", 0.125, 0.125, 0.3041], ["As", 0.375, 0.375, 0.3041], ["As", 0.125, 0.625, 0.3041], ["As", 0.375, 0.875, 0.3041], ["As", 0.625, 0.125, 0.3041], ["As", 0.875, 0.375, 0.3041], ["As", 0.625, 0.625, 0.3041], ["As", 0.875, 0.875, 0.3041], ["Ga", 0.0, 0.0, 0.2607], ["Ga", 0.25, 0.25, 0.2607], ["Ga", 0.0, 0.5, 0.2607], ["Ga", 0.25, 0.75, 0.2607], ["Ga", 0.5, 0.0, 0.2607], ["Ga", 0.75, 0.25, 0.2607], ["Ga", 0.5, 0.5, 0.2607], ["Ga", 0.75, 0.75, 0.2607], ["As", 0.125, 0.375, 0.2172], ["As", 0.375, 0.125, 0.2172], ["As", 0.125, 0.875, 0.2172], ["As", 0.375, 0.625, 0.2172], ["As", 0.625, 0.375, 0.2172], ["As", 0.875, 0.125, 0.2172], ["As", 0.625, 0.875, 0.2172], ["As", 0.875, 0.625, 0.2172], ["Ga", 0.0, 0.25, 0.1738], ["Ga", 0.25, 0.0, 0.1738], ["Ga", 0.0, 0.75, 0.1738], ["Ga", 0.25, 0.5, 0.1738], ["Ga", 0.5, 0.25, 0.1738], ["Ga", 0.75, 0.0, 0.1738], ["Ga", 0.5, 0.75, 0.1738], ["Ga", 0.75, 0.5, 0.1738], ["As", 0.125, 0.125, 0.1303], ["As", 0.375, 0.375, 0.1303], ["As", 0.125, 0.625, 0.1303], ["As", 0.375, 0.875, 0.1303], ["As", 0.625, 0.125, 0.1303], ["As", 0.875, 0.375, 0.1303], ["As", 0.625, 0.625, 0.1303], ["As", 0.875, 0.875, 0.1303], ["Ga", 0.003, 0.9993, 0.0852], ["Ga", 0.2526, 0.2542, 0.0836], ["Ga", 0.0002, 0.4986, 0.0884], ["Ga", 0.2455, 0.7583, 0.0854], ["Ga", 0.4895, 0.0102, 0.0858], ["Ga", 0.7521, 0.2488, 0.0864], ["Ga", 0.502, 0.4952, 0.0848], ["Ga", 0.7578, 0.7434, 0.0878], ["As", 0.1233, 0.3918, 0.0414], ["As", 0.3828, 0.1437, 0.0367], ["As", 0.1275, 0.8866, 0.0367], ["As", 0.3708, 0.6278, 0.0422], ["As", 0.6317, 0.364, 0.0383], ["As", 0.8882, 0.1365, 0.0418], ["As", 0.635, 0.8802, 0.0483], ["As", 0.8847, 0.6201, 0.0433], ["Ga", 0.0074, 0.2704, 0.993], ["Ga", 0.2251, 0.0578, 0.9928], ["Ga", 0.017, 0.734, 0.9972], ["Ga", 0.2132, 0.5467, 0.9954], ["Ga", 0.569, 0.2301, 0.9793], ["Ga", 0.7337, 0.033, 0.0076], ["Ga", 0.4919, 0.7726, 0.0092], ["Ga", 0.7819, 0.4727, 0.0001], ["Tb", 0.3114, 0.9607, 0.7452], ["Tb", 0.5279, 0.773, 0.4984], ["O", 0.9638, 0.7472, 0.8332], ["O", 0.8528, 0.7093, 0.6373], ["Tb", 0.9421, 0.793, 0.5023], ["Tb", 0.2788, 0.0034, 0.8464], ["Tb", 0.6863, 0.4589, 0.7672], ["Tb", 0.2157, 0.4945, 0.6427], ["O", 0.5423, 0.3101, 0.7038], ["Tb", 0.1909, 0.5289, 0.9022], ["Tb", 0.7094, 0.7425, 0.9421], ["O", 0.769, 0.93, 0.8182], ["Tb", 0.7118, 0.7841, 0.5916], ["Tb", 0.7386, 0.5242, 0.4969], ["Tb", 0.9491, 0.3075, 0.5055], ["O", 0.5625, 0.7315, 0.8106], ["O", 0.0246, 0.4232, 0.6662], ["O", 0.525, 0.9742, 0.4954], ["O", 0.0585, 0.3493, 0.7957], ["O", 0.8127, 0.5528, 0.8046], ["N", 0.5736, 0.4983, 0.8743], ["Tb", 0.7455, 0.0271, 0.511], ["Tb", 0.437, 0.5975, 0.8418], ["Tb", 0.261, 0.7692, 0.5531], ["Tb", 0.072, 0.5437, 0.5424], ["O", 0.1584, 0.164, 0.5815], ["O", 0.8154, 0.6624, 0.8942], ["O", 0.9542, 0.0937, 0.8408], ["Tb", 0.4941, 0.4998, 0.9353], ["O", 0.7935, 0.4611, 0.7138], ["Tb", 0.5208, 0.9851, 0.9255], ["N", 0.6013, 0.6264, 0.4562], ["Tb", 0.2532, 0.3348, 0.8244], ["N", 0.9417, 0.9834, 0.4893], ["O", 0.7938, 0.3576, 0.4672], ["N", 0.3206, 0.8106, 0.4856], ["O", 0.149, 0.8972, 0.8894], ["O", 0.216, 0.1689, 0.8719], ["Tb", 0.3227, 0.0149, 0.4929], ["N", 0.7392, 0.0688, 0.6846], ["Tb", 0.8261, 0.4552, 0.9039], ["O", 0.5897, 0.9373, 0.7534], ["O", 0.6673, 0.8722, 0.8921], ["O", 0.8917, 0.3802, 0.9679], ["O", 0.629, 0.4811, 0.6202], ["Tb", 0.5803, 0.2946, 0.8666], ["Tb", 0.7591, 0.7218, 0.8359], ["O", 0.917, 0.9547, 0.9079], ["O", 0.9356, 0.9409, 0.7449], ["Tb", 0.5498, 0.0047, 0.6732], ["O", 0.5434, 0.711, 0.5608], ["Tb", 0.2817, 0.7702, 0.6713], ["N", 0.1604, 0.3671, 0.4975], ["Tb", 0.5523, 0.2711, 0.5017], ["O", 0.119, 0.4137, 0.5896], ["Tb", 0.7381, 0.3495, 0.5807], ["O", 0.3765, 0.6097, 0.6537], ["O", 0.4098, 0.8891, 0.874], ["Tb", 0.3056, 0.8081, 0.9267], ["O", 0.3241, 0.7529, 0.7453], ["O", 0.4538, 0.8487, 0.6872], ["O", 0.0541, 0.5544, 0.743], ["O", 0.4093, 0.0984, 0.6317], ["N", 0.9099, 0.188, 0.5566], ["Tb", 0.2889, 0.5179, 0.4814], ["O", 0.3044, 0.3864, 0.8828], ["O", 0.0094, 0.5043, 0.8787], ["O", 0.4079, 0.1063, 0.7164], ["N", 0.2403, 0.5385, 0.8156], ["Tb", 0.8875, 0.2548, 0.8129], ["O", 0.4136, 0.0382, 0.7998], ["N", 0.6527, 0.1742, 0.5557], ["O", 0.8898, 0.7774, 0.9643], ["Tb", 0.2284, 0.0314, 0.6247], ["Tb", 0.5146, 0.1937, 0.7641], ["N", 0.7836, 0.284, 0.8702], ["Tb", 0.0763, 0.3437, 0.7244], ["O", 0.4455, 0.3177, 0.8078], ["Tb", 0.5204, 0.4822, 0.6735], ["O", 0.8585, 0.9118, 0.5692], ["Tb", 0.3, 0.2565, 0.9315], ["N", 0.3699, 0.3785, 0.6192], ["Tb", 0.5581, 0.928, 0.8275], ["Tb", 0.2701, 0.3113, 0.561], ["O", 0.6929, 0.5413, 0.9567], ["Tb", 0.7613, 0.0232, 0.7516], ["Tb", 0.934, 0.5815, 0.6851], ["O", 0.3925, 0.1891, 0.5242], ["Tb", 0.0129, 0.8003, 0.6164], ["Tb", 0.0633, 0.0744, 0.9041], ["N", 0.6591, 0.1428, 0.4595], ["O", 0.2815, 0.4458, 0.9572], ["O", 0.1487, 0.1131, 0.4692], ["O", 0.944, 0.2046, 0.7261], ["N", 0.7448, 0.7858, 0.497], ["N", 0.6522, 0.0911, 0.964], ["N", 0.1087, 0.6384, 0.4669], ["Tb", 0.5204, 0.7548, 0.7416], ["O", 0.1737, 0.9678, 0.7921], ["O", 0.3524, 0.6368, 0.8997], ["Tb", 0.4968, 0.058, 0.5726], ["O", 0.5549, 0.5687, 0.7348], ["Tb", 0.985, 0.7742, 0.9048], ["O", 0.0052, 0.0119, 0.6279], ["O", 0.6078, 0.437, 0.5348], ["N", 0.499, 0.7943, 0.9545], ["O", 0.3123, 0.97, 0.5561], ["Tb", 0.0219, 0.0415, 0.5517], ["Tb", 0.0212, 0.2702, 0.6188], ["N", 0.1354, 0.6668, 0.9588], ["N", 0.0626, 0.7406, 0.5541], ["Tb", 0.7657, 0.2645, 0.6981], ["Tb", 0.3546, 0.2508, 0.6739], ["O", 0.2631, 0.4127, 0.7094], ["N", 0.7148, 0.2325, 0.7715], ["O", 0.5815, 0.0887, 0.8682], ["O", 0.1082, 0.6652, 0.6606], ["N", 0.6266, 0.9478, 0.6091], ["N", 0.4969, 0.2961, 0.9337], ["O", 0.4431, 0.4116, 0.4658], ["O", 0.1932, 0.9506, 0.6913], ["O", 0.1518, 0.1979, 0.6712], ["Tb", 0.0136, 0.5521, 0.8123], ["Tb", 0.992, 0.9244, 0.8073], ["Tb", 0.4786, 0.5309, 0.5781], ["Tb", 0.7895, 0.0682, 0.6141], ["N", 0.8868, 0.4656, 0.538], ["Tb", 0.7762, 0.0489, 0.8772], ["Tb", 0.2453, 0.5758, 0.7505], ["O", 0.3217, 0.0185, 0.945], ["O", 0.2158, 0.8421, 0.6149], ["Tb", 0.0191, 0.0446, 0.6966], ["N", 0.2956, 0.5634, 0.5461], ["N", 0.1186, 0.1704, 0.9636], ["O", 0.8275, 0.2645, 0.6336]]}, "structure_after_r2scan": {"lattice_angstrom": [[11.336, 0.0, 0.0], [0.0, 11.336, 0.0], [0.0, 0.0, 32.618]], "sites_fractional": [["Ga", 0.0143, 0.0197, 0.441], ["Ga", 0.1835, 0.2594, 0.4537], ["Ga", 0.031, 0.541, 0.4251], ["Ga", 0.2216, 0.7447, 0.4412], ["Ga", 0.5452, 0.0277, 0.4369], ["Ga", 0.7319, 0.2451, 0.429], ["Ga", 0.5114, 0.5027, 0.4278], ["Ga", 0.7145, 0.7304, 0.4386], ["As", 0.1237, 0.3732, 0.3916], ["As", 0.3715, 0.1328, 0.4013], ["As", 0.1205, 0.8808, 0.3942], ["As", 0.3613, 0.6264, 0.3926], ["As", 0.6219, 0.3725, 0.3842], ["As", 0.8856, 0.1331, 0.3932], ["As", 0.6252, 0.8749, 0.3917], ["As", 0.8647, 0.6313, 0.3925], ["Ga", 0.0, 0.2508, 0.3463], ["Ga", 0.2566, 0.0043, 0.3517], ["Ga", 0.0001, 0.7547, 0.3486], ["Ga", 0.2524, 0.5002, 0.347], ["Ga", 0.4908, 0.2417, 0.3483], ["Ga", 0.7547, 0.0022, 0.3493], ["Ga", 0.4951, 0.7494, 0.3489], ["Ga", 0.7509, 0.5001, 0.3462], ["As", 0.125, 0.125, 0.3041], ["As", 0.375, 0.375, 0.3041], ["As", 0.125, 0.625, 0.3041], ["As", 0.375, 0.875, 0.3041], ["As", 0.625, 0.125, 0.3041], ["As", 0.875, 0.375, 0.3041], ["As", 0.625, 0.625, 0.3041], ["As", 0.875, 0.875, 0.3041], ["Ga", 0.0, 0.0, 0.2607], ["Ga", 0.25, 0.25, 0.2607], ["Ga", 0.0, 0.5, 0.2607], ["Ga", 0.25, 0.75, 0.2607], ["Ga", 0.5, 0.0, 0.2607], ["Ga", 0.75, 0.25, 0.2607], ["Ga", 0.5, 0.5, 0.2607], ["Ga", 0.75, 0.75, 0.2607], ["As", 0.125, 0.375, 0.2172], ["As", 0.375, 0.125, 0.2172], ["As", 0.125, 0.875, 0.2172], ["As", 0.375, 0.625, 0.2172], ["As", 0.625, 0.375, 0.2172], ["As", 0.875, 0.125, 0.2172], ["As", 0.625, 0.875, 0.2172], ["As", 0.875, 0.625, 0.2172], ["Ga", 0.0, 0.25, 0.1738], ["Ga", 0.25, 0.0, 0.1738], ["Ga", 0.0, 0.75, 0.1738], ["Ga", 0.25, 0.5, 0.1738], ["Ga", 0.5, 0.25, 0.1738], ["Ga", 0.75, 0.0, 0.1738], ["Ga", 0.5, 0.75, 0.1738], ["Ga", 0.75, 0.5, 0.1738], ["As", 0.125, 0.125, 0.1303], ["As", 0.375, 0.375, 0.1303], ["As", 0.125, 0.625, 0.1303], ["As", 0.375, 0.875, 0.1303], ["As", 0.625, 0.125, 0.1303], ["As", 0.875, 0.375, 0.1303], ["As", 0.625, 0.625, 0.1303], ["As", 0.875, 0.875, 0.1303], ["Ga", 0.0038, 0.9972, 0.0853], ["Ga", 0.2534, 0.2531, 0.0835], ["Ga", 0.0018, 0.496, 0.0886], ["Ga", 0.2459, 0.7563, 0.0854], ["Ga", 0.4911, 0.0077, 0.0857], ["Ga", 0.7516, 0.2478, 0.0869], ["Ga", 0.5029, 0.493, 0.085], ["Ga", 0.7599, 0.7404, 0.0883], ["As", 0.1216, 0.385, 0.0416], ["As", 0.3805, 0.1376, 0.0365], ["As", 0.1259, 0.8808, 0.0367], ["As", 0.3666, 0.6196, 0.0431], ["As", 0.6268, 0.3585, 0.0395], ["As", 0.8853, 0.1323, 0.0428], ["As", 0.6342, 0.8724, 0.0491], ["As", 0.8821, 0.6137, 0.0439], ["Ga", 0.0007, 0.2633, 0.9941], ["Ga", 0.2186, 0.0506, 0.9936], ["Ga", 0.0159, 0.7241, 0.998], ["Ga", 0.2105, 0.5374, 0.9951], ["Ga", 0.5594, 0.2177, 0.9824], ["Ga", 0.7313, 0.0254, 0.0094], ["Ga", 0.487, 0.766, 0.0111], ["Ga", 0.7774, 0.4657, 0.0012], ["Tb", 0.3049, 0.9397, 0.7459], ["Tb", 0.5181, 0.7606, 0.4971], ["O", 0.955, 0.7277, 0.8341], ["O", 0.8436, 0.6964, 0.6391], ["Tb", 0.9474, 0.7733, 0.495], ["Tb", 0.2668, 0.9896, 0.8472], ["Tb", 0.6752, 0.4363, 0.7712], ["Tb", 0.2046, 0.4768, 0.6435], ["O", 0.5339, 0.2883, 0.7047], ["Tb", 0.1888, 0.5161, 0.9009], ["Tb", 0.7044, 0.7365, 0.9445], ["O", 0.7617, 0.911, 0.8191], ["Tb", 0.7091, 0.769, 0.5912], ["Tb", 0.7131, 0.5226, 0.5045], ["Tb", 0.9258, 0.2964, 0.5057], ["O", 0.5521, 0.7127, 0.8127], ["O", 0.0134, 0.4079, 0.667], ["O", 0.5161, 0.9611, 0.4947], ["O", 0.0514, 0.3313, 0.7964], ["O", 0.8025, 0.5322, 0.8084], ["N", 0.5759, 0.4815, 0.8759], ["Tb", 0.7424, 0.9961, 0.5088], ["Tb", 0.4342, 0.5703, 0.8416], ["Tb", 0.2445, 0.7555, 0.5513], ["Tb", 0.0588, 0.5259, 0.5425], ["O", 0.1498, 0.1503, 0.5821], ["O", 0.8067, 0.651, 0.8966], ["O", 0.9473, 0.0754, 0.8415], ["Tb", 0.4907, 0.4855, 0.9364], ["O", 0.7874, 0.4422, 0.7185], ["Tb", 0.5118, 0.9799, 0.9271], ["N", 0.598, 0.6187, 0.4553], ["Tb", 0.2475, 0.3161, 0.825], ["N", 0.9401, 0.9682, 0.4884], ["O", 0.7586, 0.3505, 0.473], ["N", 0.3136, 0.7979, 0.4849], ["O", 0.1413, 0.8835, 0.8912], ["O", 0.2065, 0.1583, 0.8725], ["Tb", 0.3125, 0.0044, 0.492], ["N", 0.7268, 0.0503, 0.6848], ["Tb", 0.8147, 0.4437, 0.9043], ["O", 0.5769, 0.9198, 0.7562], ["O", 0.6576, 0.86, 0.8931], ["O", 0.8852, 0.3722, 0.9695], ["O", 0.6204, 0.4669, 0.6247], ["Tb", 0.5767, 0.2778, 0.8674], ["Tb", 0.7491, 0.7049, 0.8377], ["O", 0.9092, 0.9357, 0.9086], ["O", 0.9248, 0.9209, 0.7453], ["Tb", 0.5378, 0.9864, 0.673], ["O", 0.562, 0.6787, 0.5556], ["Tb", 0.2734, 0.7505, 0.6717], ["N", 0.1446, 0.3588, 0.4981], ["Tb", 0.5504, 0.2573, 0.5031], ["O", 0.109, 0.3999, 0.5904], ["Tb", 0.7263, 0.3371, 0.5839], ["O", 0.3715, 0.5934, 0.6501], ["O", 0.4004, 0.8776, 0.8752], ["Tb", 0.3018, 0.7936, 0.9278], ["O", 0.317, 0.7316, 0.7472], ["O", 0.4437, 0.8296, 0.6896], ["O", 0.0444, 0.5387, 0.7442], ["O", 0.3984, 0.0804, 0.6319], ["N", 0.9015, 0.1776, 0.5579], ["Tb", 0.2802, 0.5071, 0.4817], ["O", 0.3066, 0.3729, 0.8827], ["O", 0.0008, 0.4957, 0.8815], ["O", 0.3978, 0.0871, 0.717], ["N", 0.2258, 0.5208, 0.8191], ["Tb", 0.8809, 0.2357, 0.8128], ["O", 0.4022, 0.0282, 0.8011], ["N", 0.6427, 0.1602, 0.5599], ["O", 0.8871, 0.7656, 0.9659], ["Tb", 0.2176, 0.0123, 0.6241], ["Tb", 0.5041, 0.1775, 0.7652], ["N", 0.7779, 0.2685, 0.8706], ["Tb", 0.0647, 0.3254, 0.725], ["O", 0.4421, 0.3142, 0.8076], ["Tb", 0.5071, 0.4633, 0.6765], ["O", 0.8422, 0.9072, 0.5693], ["Tb", 0.2938, 0.2443, 0.9323], ["N", 0.3582, 0.3593, 0.6202], ["Tb", 0.5476, 0.9122, 0.8291], ["Tb", 0.2618, 0.2958, 0.561], ["O", 0.6843, 0.5339, 0.959], ["Tb", 0.7502, 0.0059, 0.7519], ["Tb", 0.9229, 0.5651, 0.687], ["O", 0.384, 0.1749, 0.5231], ["Tb", 0.0055, 0.7841, 0.6176], ["Tb", 0.0548, 0.0587, 0.9059], ["N", 0.6575, 0.1276, 0.46], ["O", 0.2775, 0.4345, 0.9573], ["O", 0.1436, 0.1048, 0.4669], ["O", 0.9317, 0.1853, 0.7279], ["N", 0.7454, 0.7817, 0.4945], ["N", 0.6453, 0.0808, 0.967], ["N", 0.1036, 0.6317, 0.4649], ["Tb", 0.5126, 0.7344, 0.7436], ["O", 0.1646, 0.9487, 0.7925], ["O", 0.3541, 0.6222, 0.8998], ["Tb", 0.4858, 0.042, 0.572], ["O", 0.5424, 0.546, 0.7382], ["Tb", 0.981, 0.7539, 0.9059], ["O", 0.0008, 0.9922, 0.6276], ["O", 0.59, 0.4197, 0.5402], ["N", 0.4914, 0.791, 0.9569], ["O", 0.2944, 0.9571, 0.5554], ["Tb", 0.0105, 0.027, 0.5524], ["Tb", 0.0107, 0.2542, 0.6189], ["N", 0.1341, 0.6573, 0.9595], ["N", 0.0472, 0.7277, 0.553], ["Tb", 0.7522, 0.2474, 0.6991], ["Tb", 0.3433, 0.2315, 0.6745], ["O", 0.2549, 0.397, 0.7101], ["N", 0.7038, 0.2107, 0.7735], ["O", 0.5739, 0.0745, 0.869], ["O", 0.0978, 0.6483, 0.6617], ["N", 0.6106, 0.927, 0.6088], ["N", 0.4925, 0.2811, 0.9352], ["O", 0.4397, 0.405, 0.4672], ["O", 0.1836, 0.9314, 0.6917], ["O", 0.1395, 0.182, 0.6731], ["Tb", 0.0032, 0.5342, 0.8142], ["Tb", 0.9815, 0.9048, 0.8078], ["Tb", 0.4649, 0.5197, 0.5823], ["Tb", 0.7707, 0.0567, 0.6119], ["N", 0.8719, 0.4533, 0.5408], ["Tb", 0.7703, 0.0314, 0.877], ["Tb", 0.2348, 0.5567, 0.753], ["O", 0.3123, 0.0124, 0.9457], ["O", 0.2087, 0.8208, 0.6148], ["Tb", 0.0079, 0.0264, 0.6966], ["N", 0.287, 0.5522, 0.5467], ["N", 0.1106, 0.1619, 0.9653], ["O", 0.8178, 0.2485, 0.6356]]}, "definitions": "The barrier for holes is the channel's valence edge less the insulator's, and that for electrons is the insulator's conduction edge less the channel's. By our own rule, the glass's valence edge passes over one filled level for every 20 anions, which in oxides usually puts it 0.2 to 0.7 eV under the highest, and with nitrogen can put it further. Its conduction edge passes over up to as many empty levels that are spread over fewer than ten atoms.", "run_times": ["r²SCAN and HSE06 on the channel's crystal in our DFT code (8 atoms): 46 s on 16 vCPUs (Intel Xeon).", "melt, quench and vibrations of the glass with PET-MAD, 6 runs (99 atoms): 1,347 to 2,157 s each on 4 vCPUs (AMD EPYC).", "r²SCAN relaxation of the glass in our DFT code, 6 runs (99 atoms): 124 to 620 s each on 16 vCPUs (AMD EPYC, Intel Xeon).", "levels of the glass in our DFT code, once with HSE06 and twice with dielectric-dependent PBE0, 6 runs (99 atoms): 419 to 729 s each on 16 vCPUs (Intel Xeon).", "melt and quench of the insulator on the channel with PET-MAD, 10 runs (223 atoms): 815 to 1,514 s each on 16 vCPUs (AMD EPYC).", "r²SCAN relaxation of the stack in our DFT code, 10 runs (223 atoms): 268 to 580 s each on 16 vCPUs (AMD EPYC, Intel Xeon)."]}